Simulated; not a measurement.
{"formula": "Sr2Pd3AuGe4", "space_group": "P-4m2", "property": "Bader charges", "method": {"name": "r²SCAN, with Bader's analysis of the density", "program": "our DFT code", "known_error": "In our tests on over 100 crystals, our DFT code's and VASP's mean charges of an element differed by 0.01 e in the median, and by about 0.3 e at most, in perchlorates, where our DFT code's match a calculation with all the electrons."}, "notes": ["Sites are numbered by element in the order of the structure's list, and are given only where an element's atoms differ by 0.05 e or more.", "A Bader charge is not an oxidation state: in a salt it's usually smaller, and in an alloy it also counts how the atoms share the space.", "Our own script averages the atoms' charges, and gives any maximum of the density on a bond between two like atoms of a non-metal or metalloid to those atoms.", "Electrons between the atoms, as in an electride, count as an atom's unless the density has a maximum there.", "The values leave out spin–orbit coupling."], "values": {"mean_charges_e": {"Sr": 1.42, "Pd": -0.7, "Au": -0.76, "Ge": 0.01}, "charges_of_unlike_sites_e": {"Pd1": -0.51, "Pd2": -0.79}, "mean_basin_volumes_Å3": {"Sr": 18.2, "Pd": 21.6, "Au": 23.8, "Ge": 19.1}}, "structure": {"cell": {"a": 4.433, "c": 10.251}, "sites": [["Sr", "2g", 0, 0.5, 0.2538], ["Pd", "1a", 0, 0, 0], ["Pd", "2g", 0, 0.5, 0.6228], ["Au", "1b", 0.5, 0.5, 0], ["Ge", "1c", 0.5, 0.5, 0.5], ["Ge", "1d", 0, 0, 0.5], ["Ge", "2g", 0, 0.5, 0.8693]], "relaxed_in": "r²SCAN", "starting_structure": "a calculated one from the Alexandria database"}, "ground_state": {"method": "r²SCAN", "program": "our DFT code", "energy_above_hull_meV_per_atom": 24, "magnetic_order": "none"}, "run_times": {"this_property": ["Our DFT code, r²SCAN single point with Bader charges (10 atoms, 432 k-points): 43 s on 4 vCPUs (AMD EPYC)."]}}